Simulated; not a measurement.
{"formula": "Mn3FeP2", "space_group": "Pmc2_1", "property": "magnetic moments under pressure", "method": {"name": "r²SCAN, from cells of slightly less and more volume with the shape and atoms relaxed, at 0 K", "program": "dft", "known_error": "In our tests of r²SCAN on three strongly magnetic metals, the net moment's fall with pressure was within 12% of the measured one in two of them, but three times too small in YFe₂, and in 29 crystals whose d ln m/d ln V was 1 or more, another meta-GGA found no magnetic order in half, and typically differed by a factor of two in the rest."}, "notes": ["r²SCAN can give V, Cr or Mn moments that are too large, or that the real metal lacks, and may then make it far too soft. In one test, on ten metals in which a third or more of the atoms were of those elements and had at least 1 μB, three bulk moduli were 24 to 43% below the measured ones, and the rest within 18%.", "The remaining notes are on the crystal's structure and ground state.", "r²SCAN puts the magnetic metals Cr, Fe and Co too low in energy beside many of their compounds, so one that has been made can seem unstable, most of all where that element is among its competing phases.", "r²SCAN can give a metal moments that are too large, or that the real one lacks, and can choose the wrong order.", "r²SCAN's large moments on Mn made several metals' volumes over 5% too large in our tests."], "structure": {"cell": {"a": 3.406, "b": 7.067, "c": 6.045}, "sites": [["Mn", "2a", 0, 0.0893, 0], ["Mn", "2a", 0, 0.3067, 0.4073], ["Mn", "2b", 0.5, 0.4189, 0.076], ["Fe", "2b", 0.5, 0.1868, 0.6858], ["P", "2a", 0, 0.3889, 0.7837], ["P", "2b", 0.5, 0.1177, 0.2953]], "relaxed_in": "r²SCAN", "starting_structure": "a guess, made by putting other elements into another crystal's structure, and relaxing or resizing it with learned potentials"}, "values": {"log_moment_slope_with_log_volume": 1.09, "hydrostatic_bulk_modulus_GPa": 135}, "ground_state": {"method": "r²SCAN", "program": "dft", "energy_above_hull_meV_per_atom": 24, "magnetic_order": "antiferromagnetic"}, "notes_on_the_results": {"notes": ["With 2% less and more volume (steps of 0.02 in ln V), and the shape and atoms relaxed, in the same magnetic order, the pressure changes by +2.84 and −2.57 GPa, which is a bulk modulus of 135 GPa. Each 1% of volume changes a by 0.33%, b by 0.31% and c by 0.36%.", "The integral of the spin density's size, which is 1.96 μB per atom, changes by −2.20% when squeezed and by +2.16% when stretched, so d ln m/d ln V is 1.09."]}, "run_times": {"this_property": ["r²SCAN relaxation in a fixed cell, 6 runs (24 atoms, 330 k-points, spin-polarised): from 58 s (3 steps) to 1.8 min (2 steps) on 16 vCPUs, summing to 7.6 min."]}}